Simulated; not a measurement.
{"formula": "Sc6Ag2CO", "space_group": "Fm-3m", "property": "optical response and colour of a metal", "method": {"name": "r²SCAN", "program": "dft", "known_error": "In our tests on 21 metals, its reflectance near 633 nm missed the measured one by 4 percentage points in the median, but by 19 to 28 in copper, TiN and AuAl₂, and in an earlier test by 38 in VN."}, "notes": ["The spectrum is that of independent particles, without local fields or spin–orbit coupling. The free electrons' damping isn't calculated, but taken as 0.1 eV. The transitions between bands are smeared by 0.1 eV, and their lifetimes, which would smooth peaks and dips, are left out.", "A reflectance is a flat surface's at normal incidence, and the colour is that of its mirror reflection in daylight. They and ε are means over polarisations. The film is free-standing and has that mean ε, and the sunlight is AM1.5G. The sphere is far smaller than the wavelength, and a value for a range is a mean over photon energy. The dip is the lowest clear local minimum from 390 to 750 nm, and its place is only rough.", "r²SCAN puts the filled d bands of Ag too high, so any transitions from them begin too low, in a true metal by some tenths of an eV. These are the figures of the magnetic order that is given, and can change much with that order. The plasma energy and colour can be far off if the moments are false.", "The lowest plasmon is taken as the first energy at which ε₁ rises through zero with an ε₂ under 2, or under 5 if that zero is sharp. The strongest peak of energy loss can lie far higher."], "caution": "The crystal's structure or ground state is in some doubt; see the notes after the results.", "values": {"unscreened_plasma_energy_of_free_electrons_eV": 2.2, "lowest_plasmon_eV": 5.21, "interband_onset_eV": null, "reflectance_percent": {"450 nm": 41, "550 nm": 45, "633 nm": 41, "650 nm": 43}, "permittivity_at_633_nm": {"ε1": 4.9, "ε2": 13}, "dip_in_reflectance": {"wavelength_nm": 620, "reflectance_percent": 41}, "interband_ε2": {"0.5 eV": 34, "0.75 eV": 19, "1 eV": 15, "1.25 eV": 12, "1.5 eV": 11, "2 eV": 12, "3 eV": 11, "5 eV": 6.4}, "colour_CIELAB": {"L*": 73, "a*": -6, "b*": 2, "C*": 6}, "sunlight_absorbed_by_an_opaque_piece_percent": 55, "daylight_through_a_10_nm_film_percent": 30, "absorption_of_a_small_sphere_in_water_um2_per_um3": {"400 to 700 nm": 17, "700 to 1350 nm": 6.7}, "mean_interband_ε2_from_800_to_2500_nm": 16}, "structure": {"cell": {"a": 8.91}, "sites": [["Sc", "24e", 0.2481, 0, 0], ["Ag", "8c", 0.25, 0.25, 0.25], ["C", "4a", 0, 0, 0], ["O", "4b", 0.5, 0.5, 0.5]], "relaxed_in": "r²SCAN", "starting_structure": "a guess, made by putting other elements into another crystal's structure, and relaxing or resizing it with learned potentials"}, "ground_state": {"method": "r²SCAN", "program": "dft", "energy_above_hull_meV_per_atom": 10, "magnetic_order": "ferromagnetic"}, "notes_on_the_results": {"notes": ["The mean ε₁ first rises through zero at 0.83 eV, but with an ε₂ of 18 that is too damped to count as a plasmon. The lowest zero that is sharp, or has little loss, is the plasmon at 5.21 eV.", "Up to 8 eV, the mean ε₂ of the transitions between bands has local peaks of 17 at 2.3 eV, 7.8 at 4.5 eV and 7.2 at 5.9 eV. It is already over 1 at 0.3 eV, the lowest energy that is looked at, so no onset is given. A clear window, in which it stays under 1 just above the plasmon, is looked for only where the plasmon lies under 5 eV.", "Between 0.5 and 5 eV, a small sphere of it in water absorbs with its most prominent peak at 3.80 eV, where its cross-section for each volume is 46 μm² per μm³ and ε is 0.52 + 6.4i. By 5 eV that cross-section has risen further, to 75. The sphere's plasmon needs ε₁ near −3.5 and a small ε₂.", "The remaining notes are on the crystal's structure and ground state.", "DFT often gives a metal weak moments that the real one lacks, so this one's may not be real."]}, "run_times": {"this_property": ["r²SCAN single point with independent-particle optics (10 atoms, 8×8×8 k-mesh, 142 bands, k·p interpolation between the k-points, spin-polarised): 82 s on 4 vCPUs (AMD EPYC)."]}}